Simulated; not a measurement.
{"formula": "ZnTiSb2O6", "space_group": "Pm", "property": "spin–orbit splittings at the band edges", "method": {"name": "r²SCAN with spin–orbit coupling", "program": "dft", "known_error": "In our tests on 11 semiconductors with no atom heavier than tellurium, r²SCAN's split-off energies were typically 5% under the measured ones (in Carrier and Wei, arXiv:cond-mat/0403409), while its gaps are usually too narrow, and its spin splittings have had only one test against measurement (Sakano et al., arXiv:1205.3005)."}, "notes": ["The bands, and so the gap, were made self-consistent with spin–orbit coupling, with no atom moved.", "Coordinates of k are in the reciprocal axes of the conventional cell.", "The remaining notes are on the crystal's structure and ground state.", "The gap in r²SCAN is typically 20 to 30% too narrow, by our tests."], "values": {"r²SCAN_gap_without_the_coupling_eV": 3.0, "r²SCAN_gap_with_the_coupling_eV": 2.98, "valence_top_at": "near k = (0, 0.46, 0.5)", "conduction_bottom_at": "Γ", "valence_spin_splitting_meV": 14, "conduction_spin_splitting_meV": 0, "conduction_spin_splitting_coefficient_α_eV_Å": "under 0.05"}, "structure": {"cell": {"a": 4.679, "b": 5.447, "c": 5.498, "beta": 94.56}, "sites": [["Zn", "1a", 0, 0, 0], ["Ti", "1b", 0.0207, 0.5, 0.4679], ["Sb", "1a", 0.4331, 0, 0.6009], ["Sb", "1b", 0.4233, 0.5, 0.0648], ["O", "1a", 0.5918, 0, 0.9419], ["O", "1b", 0.6389, 0.5, 0.4183], ["O", "2c", 0.1377, 0.2478, 0.6974], ["O", "2c", 0.147, 0.2734, 0.2149]], "relaxed_in": "r²SCAN", "starting_structure": "a calculated one from the Alexandria database"}, "ground_state": {"method": "r²SCAN", "program": "dft", "energy_above_hull_meV_per_atom": 81, "magnetic_order": "none"}, "notes_on_the_results": {"notes": ["Without the coupling, neither edge is a threefold level that lies clear of the other bands, so no split-off energy is given.", "Spins at the valence edge: the band's two branches lie 14 meV apart. The edge lies 0.048 Å⁻¹ from the zone-boundary point k = (0, 0.5, 0.5), where time reversal makes them meet, and 9.1 meV higher than the band there. The mean of the two branches is higher at the edge too, and without the coupling the edge already lies 0.04 Å⁻¹ from that point. So it has been moved by something besides the splitting, and no linear coefficient describes it. Close to that point the band's branches part by 2αk, with α of 0.24 eV Å along [0 1 0] and next to nothing across it, which doesn't count as the edge's.", "Spins at the conduction edge: the band's two branches lie within 1 meV of each other. Near Γ they have no splitting that is linear in k, or one with a coefficient under 0.05 eV Å. The fit gives about 0.033, which is too small to be resolved here."]}, "run_times": {"this_property": ["r²SCAN+SOC single point with band energies (10 atoms, 60 k-points, with a search for the band edges over many further k-points): 26 s on 16 vCPUs (AMD EPYC)."]}}